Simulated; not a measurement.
{"formula": "BaY2PdO5", "space_group": "P4/mbm", "property": "lattice thermal conductivity", "of": {"temperature_K": 300}, "method": {"name": "the phonons' Boltzmann equation with three-phonon, four-phonon and isotope scattering, and wave-like tunnelling between branches, on forces from r²SCAN", "program": "The DFT code, phono3py 4.13 and FourPhonon 1.3, with our own scripts for the force constants", "known_error": "In our test of r²SCAN near 300 K on 44 crystals that are bonded in three dimensions, it lay typically 13% above single crystals' measured values and 50% above polycrystals', and one in ten was off by a factor of 2."}, "notes": ["The conductivity is a mean over directions, for the perfect lattice as it is at 0 K, whether or not that survives to this temperature.", "The force constants were fitted to the forces in 66 randomly displaced supercells, with Born charges found by perturbation theory with r²SCAN.", "The strongest bonds set the cubic forces' share, which says little of a loosely held atom.", "The carriers' medians are weighted by the heat that each mode carries, and that of the free path needn't be the product of the other two. These medians follow whichever modes still carry the heat, so more scattering can raise them.", "Branches are counted from the lowest at each wavevector.", "The phonons' mesh has 441 wavevectors, and a listed mode's share of the heat is that of all its equivalent wavevectors together. The modes nearest Γ also stand for the longer waves that the mesh misses, so their shares, and those of the lowest frequencies, depend on the mesh.", "Tunnelling between branches is in the conductivity, and is left out of the shares of the heat and of the medians.", "The grains' walls are taken to scatter every phonon. The values by axis within one grain have the bulk crystal's tunnelling.", "Wavevectors q are in the reciprocal axes of the conventional cell.", "The remaining notes are on the crystal's structure and ground state.", "In our tests on compounds of Rh, Ir, Pd, Pt or Au with oxygen or a halogen, the gap in r²SCAN was typically 30 to 50% narrower than HSE06's, which may itself be too wide."], "values": {"conductivity_W_per_m_K": 3.2, "conductivity_by_axis_W_per_m_K": {"a": 2.9, "b": 2.9, "c": 3.9}, "isotopically_pure_conductivity_W_per_m_K": 3.2, "conductivity_in_100_nm_grains_W_per_m_K": 2.7, "conductivity_by_axis_within_one_100_nm_grain_W_per_m_K": {"a": 2.5, "b": 2.5, "c": 3.2}, "frequency_below_which_heat_is_carried_in_100_nm_grains_cm-1": {"50%": 95, "90%": 353}, "percent_of_heat_by_the_lowest_three_branches_in_100_nm_grains": 47, "lattice_thermal_diffusivity_mm2_per_s": 1.3, "isochoric_heat_capacity_MJ_per_m3_K": 2.49, "heat_carriers": {"median_free_path_nm": 9.0, "median_speed_km_per_s": 2.7, "median_lifetime_ps": 3.9, "percent_of_heat_capacity_that_carries_half_the_heat": 1.6}, "frequency_below_which_heat_is_carried_cm-1": {"50%": 70, "90%": 305}, "percent_of_heat_by_frequency_cm-1": {"0 to 50": 32, "50 to 100": 28, "100 to 150": 13, "150 to 200": 10, "200 to 250": 5, "250 to 300": 3, "300 to 350": 2, "350 to 400": 2, "400 to 450": 2, "450 to 500": 0, "over 500": 5}, "percent_of_heat_by_branch": {"1": 15, "2": 20, "3": 22, "4": 2, "5": 2, "6": 1, "7 to 54": 39}, "modes_that_carry_the_most_heat": [{"branch": 3, "at": "q = (0, 0, 1/9)", "equivalent_wavevectors": 2, "frequency_cm-1": 41, "speed_km_per_s": 6.3, "lifetime_ps": 31, "percent_of_heat": 5.5}, {"branch": 3, "at": "q = (1/7, 0, 0)", "equivalent_wavevectors": 4, "frequency_cm-1": 41, "speed_km_per_s": 5.4, "lifetime_ps": 13, "percent_of_heat": 4.3}, {"branch": 3, "at": "q = (1/7, 0, 1/9)", "equivalent_wavevectors": 8, "frequency_cm-1": 55, "speed_km_per_s": 5.3, "lifetime_ps": 8.1, "percent_of_heat": 4.0}, {"branch": 2, "at": "q = (1/7, 0, 1/9)", "equivalent_wavevectors": 8, "frequency_cm-1": 34, "speed_km_per_s": 3.3, "lifetime_ps": 18, "percent_of_heat": 3.5}, {"branch": 2, "at": "q = (1/7, 0, 0)", "equivalent_wavevectors": 4, "frequency_cm-1": 25, "speed_km_per_s": 3.3, "lifetime_ps": 23, "percent_of_heat": 2.8}, {"branch": 1, "at": "q = (1/7, 0, 1/9)", "equivalent_wavevectors": 8, "frequency_cm-1": 31, "speed_km_per_s": 3.1, "lifetime_ps": 12, "percent_of_heat": 2.1}, {"branch": 2, "at": "q = (1/7, 1/7, 1/9)", "equivalent_wavevectors": 8, "frequency_cm-1": 42, "speed_km_per_s": 3.2, "lifetime_ps": 13, "percent_of_heat": 2.1}, {"branch": 3, "at": "q = (1/7, 1/7, 1/9)", "equivalent_wavevectors": 8, "frequency_cm-1": 68, "speed_km_per_s": 4.6, "lifetime_ps": 5.9, "percent_of_heat": 2.0}], "heat_capacity_weighted_anharmonic_linewidth_percent_of_frequency": 3.2, "cubic_forces_at_classical_thermal_displacements_percent_of_harmonic": 15, "four_phonon_percent_of_heat_carrying_phonons_scattering": 10, "tunnelling_percent_of_conductivity": 16}, "structure": {"cell": {"a": 6.525, "c": 5.86}, "sites": [["Ba", "2a", 0, 0, 0], ["Y", "4h", 0.1736, 0.6736, 0.5], ["Pd", "2d", 0, 0.5, 0], ["O", "2b", 0, 0, 0.5], ["O", "8k", 0.3593, 0.8593, 0.2587]], "relaxed_in": "r²SCAN", "starting_structure": "a measured one from the Crystallography Open Database"}, "ground_state": {"method": "r²SCAN", "program": "dft", "energy_above_hull_meV_per_atom": 5, "magnetic_order": "none"}, "notes_on_the_results": {"notes": ["The conductivity would be 10% higher without four-phonon scattering, and unchanged in the relaxation-time approximation.", "Our own correction for the longest sound waves, which phono3py's mesh samples poorly, gives 10% of the conductivity.", "Tunnelling isn't calculated again for the mean values without four-phonon scattering, with one isotope of each element and in grains, but is held at 0.51 W/(m K).", "By the fitted force constants, the lowest optical mode at Γ is 89 cm⁻¹, moving the atoms mostly along c, with 100% of its kinetic energy on Ba; and the lowest mode of the waves that double the cell, at X, is 69 cm⁻¹, moving the atoms mostly along c, with 64% of its kinetic energy on Ba and 22% on Y.", "A separate calculation of its harmonic spectrum, by frozen waves, found no imaginary mode at its own wavevectors."]}, "run_times": {"this_property": ["Drawing of randomly displaced supercells: 2 s on 4 vCPUs (AMD EPYC).", "r²SCAN single point, 64 runs: from 8 s (72 atoms, 4 k-points) to 26 s (90 atoms, 6 k-points) on 16 vCPUs (AMD EPYC), summing to 17 min.", "r²SCAN single point, 6 runs (54 atoms): from 15 s (4 k-points) to 20 s (6 k-points) on 4 vCPUs (AMD EPYC), summing to 1.8 min.", "r²SCAN DFPT permittivity and Born charges with their ground state (18 atoms, 54 k-points, further k-points of its own for the field's response): 13 s on 16 vCPUs (AMD EPYC).", "phono3py and FourPhonon, phonon Boltzmann transport with three-phonon scattering and randomly sampled four-phonon processes, after a fit of force constants to given forces (18 atoms, 441 three-phonon q-points): 2.8 min on 16 vCPUs (Intel Xeon).", "Together these used 5.4 vCPU-hours."]}}